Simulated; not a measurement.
{"formula": "KLaO2", "space_group": "P6_3/mmc", "property": "refractive index and optical absorption", "method": {"name": "r²SCAN by independent particles, moved to HSE06's gap, without excitons, local fields, phonons or spin–orbit coupling", "program": "dft", "known_error": "In our tests on 54 crystals with direct gaps over 1.2 eV, it missed the refractive index measured below the gap by 3% on average, while Abbe numbers were about a quarter too high, and absorption near the edge was often only half the measured."}, "notes": ["r²SCAN misplaces the f levels of La, so the transitions from or to them are unreliable.", "The remaining notes are on the crystal's structure and ground state.", "The gap in r²SCAN is typically 20 to 30% too narrow, by our tests."], "structure": {"cell": {"a": 3.706, "c": 12.554}, "sites": [["K", "2c", "1/3", "2/3", 0.25], ["La", "2a", 0, 0, 0], ["O", "4f", "1/3", "2/3", 0.5962]], "relaxed_in": "r²SCAN", "starting_structure": "a calculated one from the Alexandria database"}, "values": {"refractive_index_at_long_wavelengths": 1.84, "electronic_permittivity": 3.37, "refractive_index_at_589_nm": 1.87, "refractive_index_at_589_nm_by_polarisation": {"across c": 1.9, "along c": 1.8}, "birefringence_at_long_wavelengths": 0.095, "birefringence_at_589_nm": 0.104, "abbe_number": 36, "onset_of_direct_absorption_at_1_per_μm_eV": 5.3, "onset_above_band_gap_eV": 0.06, "onset_of_direct_absorption_at_10_per_μm_eV": 5.7, "direct_absorption_at_589_nm_per_μm": 0, "efficiency_of_an_ideal_solar_cell_0.5_μm_thick_by_direct_absorption_percent": 0.0}, "ground_state": {"method": "r²SCAN", "program": "dft", "energy_above_hull_meV_per_atom": 9, "magnetic_order": "none"}, "notes_on_the_results": {"notes": ["Every transition is moved up by 0.98 eV, which makes the least direct gap 5.28 eV, as in HSE06. The band gap in HSE06 is 5.24 eV, and without phonons nothing is absorbed between the two.", "The transition across r²SCAN's least direct gap, at M, is weak: its Kane energy 2|p|²/m is 0.53 eV, as a mean over polarisations (0.79 across c and 0.00 along c). The first transition at that point whose mean Kane energy is 1 eV or more lies 0.85 eV higher.", "Some polarisation reaches 1 per μm at 5.29 eV, and at 5.51 eV all of them do, a spread of 0.22 eV. By axis, it is first reached at 5.29 eV across c and 5.51 eV along c.", "Up to 12 eV, the mean ε₂, smoothed by 0.1 eV, has peaks of 2.6 at 6.2 eV, 4.3 at 7.9 eV and 5.0 at 10.1 eV.", "The onsets share the error of HSE06's gap. In our tests on crystals other than halides to which it gave 4 to 6 eV, HSE06 missed 14 measured band gaps by 0.4 eV on average, nearly always too narrow, and 28 edges of absorption by as much, either way.", "The remaining notes are on the crystal's structure and ground state.", "The crystal lies 9 meV per atom above another structure of this formula, a measured one (COD 1534369) in space group R-3m."]}, "run_times": {"this_property": ["HSE06 single point with band energies (8 atoms, 50 k-points, bands at 5 k-points): 13 s on 16 vCPUs (Intel Xeon).", "r²SCAN single point with independent-particle optics (8 atoms, 192 k-points, 86 bands, k·p interpolation between the k-points): 55 s on 4 vCPUs (Intel Xeon).", "r²SCAN single point with independent-particle optics (8 atoms, 192 k-points, 1 k-point for the optics, 41 empty bands): 11 s on 4 vCPUs (Intel Xeon).", "Together these used 7.9 vCPU-minutes."]}}